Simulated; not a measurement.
{"formula": "AsSeCl", "space_group": "P2_1/c", "property": "electric field gradients and quadrupole couplings", "method": {"name": "r²SCAN+rVV10", "program": "dft", "known_error": "In our tests on 74 crystals, 83 quadrupole couplings of various elements lay typically 10% from the measured ones, and within 25% four times in five, though small ones can be far off."}, "notes": ["The gradients are for atoms at rest. Vzz is the tensor's principal value of largest size. A coupling is the size of eQVzz/h, for the isotope's tabulated quadrupole moment Q (Stone, IAEA, INDC(NDS)-0833, 2021).", "The remaining notes are on the crystal's structure and ground state.", "The gap in r²SCAN+rVV10 is typically 20 to 30% too narrow, by our tests."], "caution": "Some of these results are doubtful; see the notes after them.", "structure": {"cell": {"a": 8.346, "b": 4.036, "c": 12.737, "beta": 133.5}, "sites": [["As", "4e", 0.0158, 0.3434, 0.3748], ["Se", "4e", 0.2339, 0.0579, 0.8173], ["Cl", "4e", 0.2892, 0.49, 0.0689]], "relaxed_in": "r²SCAN+rVV10", "starting_structure": "a calculated one, made by putting other elements into a structure from the Materials Project or the Crystallography Open Database and relaxing it with the learned potential PET-OMat"}, "values": {"sites": {"As": {"Vzz_1e21_V_per_m2": -17.6, "asymmetry": 0.98, "isotope": "75As", "quadrupole_coupling_size_MHz": 132, "highest_NQR_line_MHz": 76.0}, "Se": {"Vzz_1e21_V_per_m2": -36.2, "asymmetry": 0.47}, "Cl": {"Vzz_1e21_V_per_m2": 20.5, "asymmetry": 0.12, "Vzz_axis": "towards a neighbouring As", "isotope": "35Cl", "quadrupole_coupling_size_MHz": 40.4, "highest_NQR_line_MHz": 20.3}}}, "ground_state": {"method": "r²SCAN+rVV10", "program": "dft", "energy_above_hull_meV_per_atom": 17, "magnetic_order": "none"}, "notes_on_the_results": {"notes": ["Among the atoms of Cl, Vzz lies along 2 different directions.", "By Löwdin's projections, Cl's p orbital along the axis of Vzz holds 1.53 electrons, and the two across it 1.92 each on average. These counts move charge from anions to cations, so they compare only between sites with like neighbours, and to about 0.03 electron. In our tests such counts followed large changes of a gradient, but not always those of about 10%.", "Where the asymmetry is near 1, Vzz's sign and axis say little.", "The remaining notes are on the crystal's structure and ground state.", "The crystal's relaxation moved far from the starting structure.", "Learned potentials relaxed some other structures of this formula and put them higher, and DFT didn't calculate them, so one may still be lower."]}, "run_times": {"this_property": ["r²SCAN+rVV10 single point with electric field gradients (12 atoms, 126 k-points): 10 s on 16 vCPUs (Intel Xeon).", "r²SCAN+rVV10 single point (12 atoms, 126 k-points): 20 s on 16 vCPUs (Intel Xeon).", "Together these used 8.0 vCPU-minutes."]}}